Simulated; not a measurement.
{"formula": "Ca2ZrO4", "space_group": "Pbam", "property": "point defect", "of": {"defect": "interstitial Zr"}, "method": {"name": "r²SCAN supercell at one k-point, searched from several starting structures in PBEsol, corrected for its size, and set against HSE06's band edges", "program": "VASP 6.6.1, with our DFT code for the band edges and the permittivity, and pydefect 0.10.1 for the correction", "known_error": "This sort of defect wasn't checked systematically, but donors' levels deeper than 0.1 eV were 0.4 eV from measured ones on average, and anion vacancies' 0.6 eV; formation energies were 0.5 eV off for Schottky and Frenkel pairs, nearly all in halides, and a like calculation of neutral oxygen vacancies was 0.8 eV off."}, "notes": ["Charges from +4 to 0 were calculated, in a supercell of 84 atoms whose images lie 11.4 Å apart. There, at one mean-value k-point, away from Γ, VASP relaxed 15 defect structures with PBEsol, and then, with r²SCAN, the best at each charge that the defect held. A relaxation stops, often at its first step in the second functional, once it is predicted to gain under 4 meV more in the first or 8 meV in the second, and that gain is counted. One that runs out of steps may have up to 50 meV left. The size correction (after Kumagai and Oba) uses a static permittivity of 13 to 25 by axis.", "The remaining notes are on the crystal's structure and ground state.", "The gap in r²SCAN is typically 20 to 30% too narrow, by our tests."], "caution": "Some of these results are doubtful; see the notes after them.", "structure": {"cell": {"a": 5.716, "b": 9.854, "c": 3.289}, "sites": [["Ca", "4g", 0.0667, 0.3197, 0], ["Zr", "2b", 0, 0, 0.5], ["O", "4g", 0.2293, 0.0439, 0], ["O", "4h", 0.1389, 0.8055, 0.5]], "relaxed_in": "r²SCAN", "starting_structure": "a calculated one from the Open Quantum Materials Database"}, "values": {"host_band_gap_eV": 5.46, "stable_charges": [4, 3, 2, 1, 0], "further_charges_may_be_stable": true, "transition_levels": [{"charges": "+4/+3", "above_valence_band_eV": 3.38, "below_conduction_band_eV": 2.08}, {"charges": "+3/+2", "above_valence_band_eV": 3.46, "below_conduction_band_eV": 2.0}, {"charges": "+2/+1", "above_valence_band_eV": 4.28, "below_conduction_band_eV": 1.19}, {"charges": "+1/0", "above_valence_band_eV": 4.84, "below_conduction_band_eV": 0.63}], "formation_energy_with_fermi_level_at_valence_band_top_eV": {"+4": -9.64, "+3": -6.26, "+2": -2.79, "+1": 1.48, "0": 6.32}, "formation_energy_with_fermi_level_in_mid_gap_eV": 1.29, "growth_for_these_energies": {"favours_the_defect": "most", "chemical_potentials_from_elements_at_0_K_eV": {"Zr": -0.12}, "in_equilibrium_with": ["solid CaO from the Materials Project", "solid Zr₃O from the Materials Project"]}, "opposite_growth": {"chemical_potentials_from_elements_at_0_K_eV": {"Zr": -9.38}, "in_equilibrium_with": ["O₂ gas at 1000 K and 1 bar", "solid CaO from the Materials Project"], "adds_to_formation_energy_eV": 9.27}, "unpaired_electrons": {"+4": 0, "+3": 1, "+2": 2, "+1": 1, "0": 2}, "capture_of_a_carrier": {"charge_before": 3, "captures": "hole", "zero_phonon_line_eV": 3.38, "relaxation_energy_eV": 1.02, "mean_phonon_energy_meV": 55, "huang_rhys_factor": 18.7, "classical_barrier_to_nonradiative_capture_eV": 1.36, "emission_peak_if_radiative_eV": 2.36, "emission_width_at_300_K_eV": 0.63}}, "ground_state": {"method": "r²SCAN", "program": "our DFT code", "energy_above_hull_meV_per_atom": 0, "magnetic_order": "none"}, "notes_on_the_results": {"notes": ["Aligned by the mean electrostatic potential, HSE06's valence-band top lies 0.74 eV below r²SCAN's, and its conduction-band bottom 0.37 eV above r²SCAN's, whose gap is 4.36 eV with the supercell's settings. Unless it is said below, a deep level stays put while those edges move, so its depth changes by that edge's shift.", "At a charge of +4, it has 6 O at 2.05 to 2.30 Å. At a charge of +3, with one unpaired electron and 70% of the atoms' spin on one Zr, it has 5 O at 2.07 to 2.34 Å. At a charge of +2, with two unpaired electrons and 74% of the atoms' spin on one Zr, it has 6 O at 2.26 to 2.63 Å. At a charge of +1, with one unpaired electron and 66% of the atoms' spin on one Zr, it has 6 O at 2.29 to 2.60 Å. At a charge of 0, with two unpaired electrons and 66% of the atoms' spin on one Zr, it has 5 O at 2.25 to 2.74 Å and 2 Ca at 2.71 Å.", "From its element at 0 K, whatever else that would form, it costs 0.12 eV less.", "At a charge of +3 the defect can capture a hole from the valence-band top, which frees 3.38 eV. The atoms then move, by 3.5 amu^½ Å in mass-weighted distance, and give 1.02 eV to phonons, so the emission peaks at 2.36 eV. Of that relaxation, 0.36 eV is the correction for the cell's size, mostly for the ions' polarisation beyond it. The motion and its forces are only those within the cell. By the forces that set off that motion, the phonons' mean energy is 55 meV, and so the Huang–Rhys factor is 19. That makes the band 0.56 eV wide at half its height in the cold, and 0.63 eV at 300 K. The two states' parabolas cross 1.4 eV up, which is the classical barrier to capture without light. Any error in HSE06's gap passes into these energies. Stiff modes rule the phonons' mean energy, so the Huang–Rhys factor is a lower bound. The hole is taken from its band's edge, though by this method it first traps itself in this crystal, by 0.45 eV, which would lower the zero-phonon line by as much. In our tests in GaN, this method's emission peaks were 0.15 to 0.9 eV too low.", "Where Zr has a partly filled d or f shell, its levels are less sure, since r²SCAN misplaces such a shell. No run was made at a negative charge, since the search stops where PBEsol shows no level of the defect's own for more electrons, so such a state isn't ruled out.", "O₂ is taken as no richer than at 1000 K and 1 bar, and all else is at 0 K. With the Fermi level less than 2.41 eV above the valence-band top its energy is below zero, so it would form until it had pushed the Fermi level back.", "The size correction reaches 2.6 eV, so the energy at a charge of +4 and +3 is less sure. The charge +3 is stable by only 0.04 eV, which is within this method's error, so it may not be stable at all. Each charge's spin was chosen at a k-point that splits degenerate levels, and in PBEsol unless another came close there, so a higher one may be the true one. Only its likeliest places were calculated, so a lower one may have been missed. Only the nearest neighbours are listed, so longer bonds may be left out. HSE06 often makes so wide a gap too narrow, by a few tenths of an eV or, in the widest, by over 2 eV, so levels may lie further from one edge or both than is given, and one just inside the true gap may be missed. The edges' error also passes into the formation energies of charged states, and of those with a shallow or localised carrier.", "The remaining notes are on the crystal's structure and ground state.", "Learned potentials relaxed some other structures of this formula and put them higher, and DFT didn't calculate them, so one may still be lower."]}, "run_times": {"this_property": ["Our DFT code, r²SCAN single point (14 atoms, 60 k-points): 12 s on 4 vCPUs (Intel Xeon Platinum 8259CL).", "Our DFT code, HSE06 single point with band energies (14 atoms, 30 k-points, bands at 1 k-point): 30 s on 16 vCPUs (AMD EPYC).", "Our DFT code, r²SCAN single point with band energies (14 atoms, 135 k-points, bands at 4 k-points): 13 s on 4 vCPUs (Intel Xeon 6975P-C).", "Our DFT code, r²SCAN DFPT Γ-point phonons, permittivity and Born charges with their ground state (14 atoms, 60 k-points, further k-points of its own for the field's response): 68 s on 4 vCPUs (Intel Xeon 6975P-C).", "pydefect, finite-size charge corrections, 18 runs: 2 to 3 s each on 4 vCPUs, summing to 39 s.", "Its runs, timed or not, include those on the perfect crystal, and any on an element, but not those behind its hull of competing phases."]}}